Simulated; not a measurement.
{"formula": "VCo6Si", "space_group": "P4/mmm", "property": "relaxed structure and formation energy", "method": {"name": "r²SCAN", "program": "dft", "known_error": "On magnetic metals in our tests, it missed measured formation enthalpies by 0.08 eV per atom and volumes by 2% on average. Its competing phases and elements may have used any of our builds. Put on one zero, their energies agreed within 0.13 meV per atom in nine of ten, but about one magnetic run in fifty ended in another state."}, "notes": ["A learned potential took the relaxation's first steps, and DFT finished it. No distortion of lower symmetry was looked for, except any that an order of spins or orbitals brings, so the crystal may be unstable against one.", "The hull is built from a list of measured and predicted phases of these elements, in the same method. Most of those were relaxed by a learned potential and then loosely by DFT, which in a few left the potential's cell as it was.", "In our tests the cohesive energies of 22 transition metals missed by 0.4 eV per atom on average, and a compound carries its elements' errors in proportion.", "The states at the Fermi level are averaged over about 0.1 eV.", "A label such as Co1 counts that element's sites, in the structure's order.", "The formation energy is relative to bcc V, ferromagnetic fcc Co (lower in r²SCAN than its usual form) and diamond Si.", "Our list of phases has no other structure of this formula, so none was compared.", "r²SCAN puts the magnetic metals Cr, Fe and Co too low in energy beside many of their compounds, so one that has been made can seem unstable, most of all where that element is among its competing phases. In our tests, the formation energies of CoSb, Co₂P, Zr₂Co, HfCo₂, FeGe, FeSi and Cr₃Si lay about 0.1 to 0.2 eV per atom above measured ones, but those of Pt's alloys with Cr or Fe (CrPt₃, FePt, FePt₃ and Fe₃Pt) lay about as far below.", "r²SCAN can give a metal moments that are too large, or that the real one lacks, and can choose the wrong order."], "caution": "Some of these results are doubtful; see the notes after them.", "values": {"formation_energy_eV_per_atom": -0.084, "energy_above_hull_meV_per_atom": 148, "cohesive_energy_eV_per_atom": 4.8, "band_gap_eV": 0.0, "states_at_fermi_level_per_eV_per_atom": 0.96, "unenhanced_sommerfeld_coefficient_mJ_per_K2_per_mol_of_atoms": 2.25, "density_g_per_cm3": 8.27, "volume_Å3_per_atom": 10.86, "magnetic_order": "ferrimagnetic", "kind_of_order_is_decided_in_this_method": true, "net_moment_μB_per_formula_unit": 6.61, "dimensions_of_bonding": 3, "is_polar": false, "nearest_neighbours_Å": {"Co–Co": 2.45, "Co–Si": 2.47, "V–Co": 2.47}, "neighbours": {"V": "12 Co (4 at 2.47 and 8 at 2.50 Å) [cuboctahedron]", "Co1": "2 V at 2.47 Å, 2 Si at 2.47 Å and 8 Co at 2.49 Å [cuboctahedron]", "Co2": "8 Co (2 at 2.45 and 6 at 2.49 Å), 2 Si at 2.48 Å and 2 V at 2.50 Å [cuboctahedron]", "Si": "12 Co (4 at 2.47 and 8 at 2.48 Å) [cuboctahedron]"}, "shortest_distances_of_other_pairs_Å": {"V–Si": 3.49, "V–V": 3.56, "Si–Si": 3.56}, "lowest_mixture_of_other_formulas": [{"formula": "Co2VSi", "space_group": "Fm-3m", "share_of_atoms": 0.5, "formation_energy_eV_per_atom": -0.465, "structure_is_from": "the Materials Project"}, {"formula": "Co", "share_of_atoms": 0.5}], "energy_above_that_mixture_meV_per_atom": 148}, "structure": {"cell": {"a": 4.942, "c": 3.557}, "sites": [["V", "1a", 0, 0, 0], ["Co", "2f", 0, 0.5, 0], ["Co", "4k", 0.2517, 0.2517, 0.5], ["Si", "1c", 0.5, 0.5, 0]], "relaxed_in": "r²SCAN", "before_relaxation": {"source": "a calculated one from the Alexandria database", "space_group": "P4/mmm", "cell": {"a": 4.949, "c": 3.481}, "sites": [["V", "1a", 0, 0, 0], ["Co", "2f", 0, 0.5, 0], ["Co", "4k", 0.2518, 0.2518, 0.5], ["Si", "1c", 0.5, 0.5, 0]]}}, "notes_on_the_results": {"notes": ["In a separate calculation of its elastic constants at 0 K, a strain lowered the structure's energy, so it came out mechanically unstable. These values are for it undistorted.", "The relaxed crystal is itself among the listed phases, one from Alexandria."]}, "run_times": {"relaxation_and_ground_state": ["The learned potential PET-OMat, first guess at the structure, which DFT may not use (8 atoms): 7 s on 4 vCPUs (Intel Xeon).", "r²SCAN single point, 2 runs (8 atoms, spin-polarised): 26 s (175 k-points) and 40 s (504 k-points, light settings) on 4 vCPUs (AMD EPYC).", "r²SCAN relaxation, 2 runs (8 atoms, 432 k-points, spin-polarised): 19 s (7 steps) and 21 s (11 steps) on 16 vCPUs (AMD EPYC).", "r²SCAN single point, 22 runs: from 6 s to 79 s (both of those: 8 atoms, 504 k-points, spin-polarised, light settings) on 4 vCPUs (AMD EPYC), summing to 11 min.", "r²SCAN single point, 10 runs (spin-polarised): from 9 s (8 atoms, 504 k-points, light settings) to 30 s (16 atoms, 256 k-points, light settings) on 16 vCPUs (AMD EPYC), summing to 2.8 min.", "r²SCAN single point with band energies (8 atoms, 980 k-points, bands at 239 k-points, spin-polarised): 14 s on 16 vCPUs (AMD EPYC).", "Together these used 1.8 vCPU-hours."]}}